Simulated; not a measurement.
{"formula": "K3Tl(SO4)2", "space_group": "P-3m1", "property": "band gap", "method": {"name": "HSE06, without phonons or spin–orbit coupling, but for the values that name the coupling", "program": "dft", "known_error": "In our tests on 56 compounds of Tl, Pb or Bi, HSE06 without spin–orbit coupling missed the measured gap by 0.5 eV on average, and was usually too wide."}, "notes": ["The change that spin–orbit coupling makes to the gap is from HSE06 made self-consistent with it.", "In our tests on 16 gaps under 4 eV, HSE06 with the coupling was 0.2 eV narrower than measured on average, and it can be 1 eV narrower in an ionic crystal."], "values": {"band_gap_eV": 5.3, "gap_type": "indirect", "valence_top_at": "H", "conduction_bottom_at": "M", "least_direct_gap_eV": 5.42, "least_direct_gap_at": "M", "band_gap_with_spin_orbit_eV": 5.07, "least_direct_gap_with_spin_orbit_eV": 5.18}, "structure": {"cell": {"a": 5.762, "c": 8.343}, "sites": [["K", "1a", 0, 0, 0], ["K", "2d", "1/3", "2/3", 0.2786], ["Tl", "1b", 0, 0, 0.5], ["S", "2d", "1/3", "2/3", 0.7988], ["O", "2d", "1/3", "2/3", 0.9746], ["O", "6i", 0.1929, 0.8071, 0.7375]], "relaxed_in": "r²SCAN", "starting_structure": "a calculated one, made by putting other elements into a structure from the Materials Project or the Crystallography Open Database and relaxing it with the learned potential PET-OMat"}, "ground_state": {"method": "r²SCAN", "program": "dft", "energy_above_hull_meV_per_atom": 47, "band_gap_eV": 4.4, "band_gap_with_spin_orbit_eV": 4.15, "magnetic_order": "none"}, "run_times": {"this_property": ["HSE06 single point with band energies, 2 runs (14 atoms): 11 s (18 k-points, bands at 1 k-point) and 19 s (36 k-points, bands at 4 k-points) on 16 vCPUs.", "HSE06+SOC single point with band energies (14 atoms, 18 k-points, bands at 1 k-point): 60 s on 16 vCPUs (Intel Xeon).", "Together these used 24 vCPU-minutes."]}}